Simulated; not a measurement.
{"formula": "AgCdGaTe3", "space_group": "Cm", "property": "Seebeck coefficient against doping and temperature", "of": {"carriers": "electrons"}, "method": {"name": "Boltzmann equation at a constant relaxation time, on r²SCAN's bands with spin–orbit coupling and without rVV10", "program": "The DFT code and BoltzTraP2 26.3.1", "known_error": "In our tests on 18 doped crystals with gaps under 1 eV in r²SCAN, it missed 76 measured coefficients by 24 μV/K in the median, and nine in ten by under 100."}, "notes": ["BoltzTraP2 interpolated the bands from 512 k-points that symmetry leaves distinct, and misses further points near the edges by about 3 meV.", "The undoped values hang on the gap, and the coefficient above all on the assumption that electrons and holes have the same relaxation time. At 300 K they hold only for a perfect crystal, since a real one's defects can outnumber so few carriers.", "Each mass is that of one parabolic band with as many electrons and the same conductivity or Seebeck coefficient. Those are of the electrons alone, and count the undoped crystal's own among them.", "The values without an axis are for grains of all orientations side by side. In so low a symmetry the axes are the conductivity's principal ones, which are found anew at each doping and temperature.", "While one sign of carrier conducts, the coefficient depends on how the relaxation time changes with energy, and not on its length. The second set of values has scattering in proportion to the density of states, which in doped crystals missed measurements by more, nearly always falling short, and sometimes had the wrong sign.", "Doping only moves the Fermi level in the static crystal's bands, which is crude at 10²¹ per cm³. Phonon drag and polarons are left out, and whether the crystal can be so doped or so heated isn't calculated.", "The remaining notes are on the crystal's structure and ground state.", "The ground state's two gaps alone don't show whether spin–orbit coupling has inverted the bands.", "r²SCAN+rVV10 puts Cu's and Ag's filled d levels too high, so such a compound's gap is typically 0.6 to 1.1 eV too narrow, and can close.", "With spin–orbit coupling a gap in r²SCAN+rVV10 is usually too narrow, unless the bands are inverted, so it needn't be nearer the real one than the gap without."], "caution": "Some of these results are doubtful; see the notes after them.", "values": {"net_doping_per_cm3": [1e+18, 1e+19, 1e+20, 1e+21], "seebeck_coefficient_microvolt_per_K": {"300 K": [-170, -73, -65, null], "600 K": [-198, -174, -123, null], "900 K": [-123, -211, -169, null]}, "seebeck_coefficient_with_scattering_by_density_of_states_microvolt_per_K": {"300 K": [-110, 3, 2, null], "600 K": [-162, -38, 27, null], "900 K": [-130, -86, 11, null]}, "seebeck_coefficient_by_axis_microvolt_per_K": {"best conducting": {"300 K": [-172, -78, -76, null], "600 K": [-164, -192, -144, null], "900 K": [-84, -218, -196, null]}, "second": {"300 K": [-170, -71, -53, null], "600 K": [-215, -159, -95, null], "900 K": [-136, -192, -128, null]}, "third": {"300 K": [-168, -66, -50, null], "600 K": [-253, -152, -88, null], "900 K": [-243, -215, -118, null]}}, "conductivity_over_relaxation_time_1e18_per_ohm_m_s": {"300 K": [0.32, 2.1, 11, null], "600 K": [0.37, 1.8, 10, null], "900 K": [1.1, 1.7, 9.3, null]}, "conductivity_over_relaxation_time_by_axis_1e18_per_ohm_m_s": {"best conducting": {"300 K": [0.44, 3.0, 19, null], "600 K": [0.56, 2.6, 18, null], "900 K": [1.9, 2.9, 18, null]}, "second": {"300 K": [0.28, 1.8, 8.0, null], "600 K": [0.3, 1.4, 7.0, null], "900 K": [0.77, 1.2, 5.9, null]}, "third": {"300 K": [0.24, 1.6, 6.3, null], "600 K": [0.25, 1.2, 5.5, null], "900 K": [0.53, 0.98, 4.5, null]}}, "undoped_seebeck_coefficient_microvolt_per_K": {"300 K": -205, "600 K": -122, "900 K": -103}, "undoped_seebeck_coefficient_with_scattering_by_density_of_states_microvolt_per_K": {"300 K": -388, "600 K": -196, "900 K": -134}, "undoped_seebeck_coefficient_by_axis_microvolt_per_K": {"best conducting": {"300 K": -68, "600 K": -43, "900 K": -58}, "second": {"300 K": -311, "600 K": -173, "900 K": -120}, "third": {"300 K": -426, "600 K": -279, "900 K": -245}}, "undoped_conductivity_over_relaxation_time_1e18_per_ohm_m_s": {"300 K": 0.01, "600 K": 0.27, "900 K": 1.0}, "undoped_conductivity_over_relaxation_time_by_axis_1e18_per_ohm_m_s": {"best conducting": {"300 K": 0.016, "600 K": 0.44, "900 K": 1.9}, "second": {"300 K": 0.008, "600 K": 0.21, "900 K": 0.74}, "third": {"300 K": 0.0064, "600 K": 0.16, "900 K": 0.5}}, "undoped_carriers_of_each_sign_per_cm3": {"300 K": 2.3e+16, "600 K": 8.9e+17, "900 K": 5.3e+18}, "fermi_level_above_the_conduction_band_bottom_eV": {"300 K": [0.03, 0.17, 0.33, null], "600 K": [-0.01, 0.12, 0.31, null], "900 K": [-0.01, 0.06, 0.26, null]}, "conductivity_mass_in_electron_masses": {"300 K": [0.088, 0.13, 0.26, null], "600 K": [0.12, 0.16, 0.27, null], "900 K": [0.2, 0.22, 0.3, null]}, "seebeck_mass_in_electron_masses": {"300 K": [0.074, 0.12, 0.48, null], "600 K": [0.12, 0.18, 0.5, null], "900 K": [0.26, 0.29, 0.53, null]}, "highest_power_factor_over_relaxation_time_1e10_W_per_m_K2_s": {"300 K": 6.4, "600 K": 19, "900 K": 33}, "doping_at_that_power_factor_per_cm3": {"300 K": 5e+20, "600 K": 3e+20, "900 K": 3e+20}, "seebeck_coefficient_at_that_power_factor_microvolt_per_K": {"300 K": -43, "600 K": -85, "900 K": -120}, "with_a_coefficient_of_at_least_100_microvolt_per_K": {"highest_power_factor_over_relaxation_time_1e10_W_per_m_K2_s": {"300 K": 0.97, "600 K": 18}, "doping_at_that_power_factor_per_cm3": {"300 K": 2e+18, "600 K": 2e+20}, "seebeck_coefficient_at_that_power_factor_microvolt_per_K": {"300 K": -127, "600 K": -101}}, "gap_of_these_bands_eV": 0.22}, "structure": {"cell": {"a": 14.825, "b": 4.427, "c": 6.43, "beta": 115.76}, "sites": [["Ag", "2a", 0, 0, 0], ["Cd", "2a", 0.3273, 0, 0.3238], ["Ga", "2a", 0.6592, 0, 0.6402], ["Te", "2a", 0.1593, 0, 0.8831], ["Te", "2a", 0.5006, 0, 0.2534], ["Te", "2a", 0.8247, 0, 0.59]], "relaxed_in": "r²SCAN+rVV10", "starting_structure": "a calculated one, made by putting other elements into a structure from the Materials Project or the Crystallography Open Database and relaxing it with the learned potential PET-OMat"}, "ground_state": {"method": "r²SCAN+rVV10", "program": "dft", "energy_above_hull_meV_per_atom": 22, "magnetic_order": "none"}, "notes_on_the_results": {"notes": ["The undoped crystal's own electrons and holes change the coefficient by 10 μV/K or more up to 10¹⁸ per cm³ at 600 K and up to 10¹⁹ at 900 K, and the second set's often at heavier doping and lower temperature too. Those values hang on the gap, and on giving electrons and holes the same relaxation time. r²SCAN usually makes a gap too narrow. HSE06 gives these bands a gap of 0.61 eV.", "The bands have a gap of 0.22 eV, against a gap of 0.32 eV without spin–orbit coupling.", "Within 0.3 eV of their bottom, the conduction bands have minima at Γ (one valley) and at a point near k = (0.67, 0, 0.32) (2 valleys, 0.23 eV higher). Here k is in the reciprocal axes of the conventional cell. Valleys with a barrier of under 15 meV between them count as one.", "A null Seebeck coefficient at one doping is where the Fermi level would lie over 0.5 eV beyond the gap, which wasn't calculated.", "The highest power factor is sought among the dopings of 10¹⁷ to 10²¹ per cm³ that give the coefficient the carriers' own sign, and leave the Fermi level within 0.5 eV of the gap. At 300 K it is still rising at one of those limits. At 300 and 600 K its coefficient is under 100 μV/K in size, so the carriers' own conduction of heat would leave a poor thermoelectric."]}, "run_times": {"this_property": ["r²SCAN single point, 2 runs (6 atoms): 13 s (48 k-points) and 14 s (192 k-points) on 4 vCPUs.", "r²SCAN single point with band energies, 2 runs (6 atoms, 135 k-points): 15 s (bands at 16 k-points) and 41 s (bands at 164 k-points) on 4 vCPUs (Intel Xeon 6975P-C).", "r²SCAN+SOC single point with band energies, 4 runs (6 atoms, 120 k-points): from 30 s (bands at 60 k-points) to 55 s (bands at 213 k-points) on 16 vCPUs (AMD EPYC), summing to 2.7 min.", "BoltzTraP2, band interpolation and Boltzmann transport (6 atoms, 8 bands, 512 irreducible k-points): 26 s on 4 vCPUs (AMD EPYC).", "BoltzTraP2, band interpolation and search for valleys (6 atoms, 8 bands, 512 irreducible k-points): 27 s on 4 vCPUs (AMD EPYC).", "Together these used 52 vCPU-minutes."]}}